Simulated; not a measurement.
{"title": "First ligand exchange, on hydroxylated α-Al₂O₃(0001), with 15.3 bridging OH per nm²: Ir(acac)₃ binds at O–H and loses acac as Hacac", "sort": "first ligand exchange", "process": "Steps of this sort occur in a precursor's half-cycle of atomic layer deposition. These molecules and this surface are one of many combinations that were calculated for comparison, and need not be a working process.", "equation": "O–H* + Ir(acac)₃ → O–Ir(acac)₂* + Hacac", "notation": "A star marks what is bound to the surface. acac is acetylacetonato.", "surface": "hydroxylated α-Al₂O₃(0001), with 15.3 bridging OH per nm²", "molecules": ["Ir(acac)₃, tris(acetylacetonato)iridium", "Hacac, acetylacetone (enol)"], "series": [{"series": "on several surfaces: Ir(acac)₃ binds at X–H and loses acac as Hacac", "what_changes": "the surface", "here": "hydroxylated α-Al₂O₃(0001), with 15.3 bridging OH per nm²"}, {"series": "on hydroxylated α-Al₂O₃(0001), with 15.3 bridging OH per nm²: M(acac)₃ binds at O–H and loses acac as Hacac", "what_changes": "the central atom M", "here": "Ir"}], "method": {"slab": "The slab was cut from the bulk crystal, with 4 Al–O₃–Al layers, of which the lowest is held. Each outer Al was replaced by three H. Its back is bare and relaxed. The cell has r²SCAN+rVV10's own lattice constants. For this record DFT relaxed all but the 35 held atoms of the slab's 154 (Al₄₉H₂₁O₈₄), in a periodic cell of 12.58 by 12.58 Å at 120° (1.37 nm²) that is 27.5 Å high.", "dft": "Plane-wave PAW DFT in our DFT code, with a cutoff of 570 eV (around which the plane waves fade out), the Γ point alone, Gaussian smearing of 0.01 eV and a dipole correction. Each gas is one molecule in a box, at the same cutoff. Structures were converged on r²SCAN+rVV10's own forces, to 0.03 eV/Å unless a doubt says otherwise, by our optimiser, in which a learned potential only chooses the next point. Each energy is then a single point with a search for lower electronic states, magnetic ones included. The values in HSE06-D3(BJ), rev-vdW-DF2, RPBE and ωB97M-V are such single points on r²SCAN+rVV10's structures, and not those methods' own minima or saddles. RPBE has no dispersion term, so can put a state that dispersion binds, as it does a large adsorbed molecule, far too high.", "search": "Paths were searched with the potential PET-MAD (PET-MAD-S 1.6, learned from r²SCAN without spin), with D3(BJ) added. From 28 choices of reacting atoms it relaxed 288 poses with the bonds half made, tried to climb from 36 of them to saddles, and drove the bonds from 20 other starts, and found 14 paths, repeats included. The choices were of these sorts: at an OH bonded to two Al, with that group's own hydrogen; at an OH bonded to two Al, with the proton of a neighbour, an OH bonded to two Al; at an OH bonded to two Al, with that group's own hydrogen, from a start that also touches an OH bonded to two Al. A second learned potential made 192 further searches for saddles and relaxed 200 poses of the adsorbed gas. 6 of the lowest paths were then tried in DFT. The record gives one that runs downhill from the gas if there is one, and otherwise the lowest, preferring those without side reactions. Each saddle has a negative curvature in DFT, and was followed down on both sides. A lower path, or another reaction altogether, may exist. Any barrier between the gas and the path's start wasn't searched for in DFT. For the adsorbed gas, DFT also began from a like step's form, with this step's elements put in and relaxed on a learned potential.", "zero_point_terms": "They are harmonic, from the vibrations of 16 atoms at and around the reacting bonds, with all the others held. Each is for r²SCAN+rVV10's own states, and needn't suit a method whose value is between others. None is given for a value whose free molecule isn't wholly among those atoms.", "warnings": "The optimiser's points go through the program's interface for dynamics, which can warn of a trajectory's energy whenever the search jumps to an unrelated structure. A real change of electronic state at a given structure shows against its single point, and is then listed as a doubt."}, "known_errors": ["This sort of step missed our check against measurements. Against 4 measured apparent activation energies, of silanes with silica's OH and of water with Al–CH₃, with zero-point terms added, r²SCAN+rVV10 was off by 0.27 eV on average (31% of their mean size), and too low in 2. On the same structures the error was 0.26 eV (30%) in HSE06-D3(BJ), 0.28 eV (33%) in rev-vdW-DF2, 0.48 eV (56%) in RPBE. Of 5 differences over 0.3 eV between those cases, r²SCAN+rVV10 had the right sign in 3, and was off by 0.45 eV (55%) on average. One reference was measured in supercritical CO₂, and one is our slope through two measured rates. No barrier of a metal precursor, or on a nitride, was checked. As a rough test of energies, one molecule's ligand exchanges in r²SCAN+rVV10 released this share of a whole cycle's measured heat, which includes the film's condensation: 72% for Al₂O₃.", "In 97 random steps of this kind, searched with one potential, a second search with twice the tries found a path more than 0.1 eV lower, or one with no barrier, in 16, where barriers averaged 0.9 eV. Three slower ones hadn't ended, and neither search can find a mechanism that wasn't among its routes.", "On our structures, mostly of non-metals, VASP's single points repeated 133 of r²SCAN+rVV10's barriers to 0.008 eV on average (1% of their mean size), and 159 reaction energies to 0.012 eV (1%). A finer k-mesh moved such values by under 0.01 eV on average (under 1%), and by 0.17 eV at most.", "Energies are electronic ones, extrapolated to no smearing, with no zero-point, thermal or entropy terms and no spin–orbit coupling. They hold for this slab and coverage, and the slab's size wasn't varied for this case."], "doubts": ["Some of these results are doubtful; see the notes after them."], "reacting_bonds": {"site_and_mechanism": "at an OH bonded to two Al, with the proton of a neighbour, an OH bonded to two Al", "bonds_to_form": ["H134–O158", "Ir155–O128"], "bonds_to_break": ["O113–H134"], "bonds_free_to_break_or_stay": ["Ir155–O158", "Ir155–O162"]}, "outcome": "One saddle was found on the path. The path's largest rise is from the adsorbed complex to the products apart.", "values": [{"quantity": "barrier", "definition": "The energy of the saddle less that of the adsorbed complex. The path itself starts 0.22 eV above the latter, and no barrier between those two was calculated.", "eV": {"r²SCAN+rVV10": 1.55, "HSE06-D3(BJ)": 1.66, "rev-vdW-DF2": 1.47, "RPBE": 1.6, "ωB97M-V": 1.64}, "agreement": "The slab's 4 methods with dispersion span 0.19 eV, or 12% of r²SCAN+rVV10's value.", "zero_point_term_to_add_eV": {"r²SCAN+rVV10": -0.02}}, {"quantity": "saddle's energy from the gas", "definition": "The energy of the saddle less that of the reactants apart. It's negative where the saddle lies below the gas's level.", "eV": {"r²SCAN+rVV10": 0.34, "HSE06-D3(BJ)": 0.22, "rev-vdW-DF2": 0.5, "RPBE": 3.48, "ωB97M-V": 0.12}, "agreement": "The slab's 4 methods with dispersion agree on the sign, and span 0.38 eV, or 112% of r²SCAN+rVV10's value. RPBE, without dispersion, has the same sign as r²SCAN+rVV10."}, {"quantity": "reverse barrier", "definition": "The energy of the saddle less that of the path's end.", "eV": {"r²SCAN+rVV10": 0.02, "HSE06-D3(BJ)": 0.02, "rev-vdW-DF2": 0.02, "RPBE": 0.07, "ωB97M-V": 0.02}, "agreement": "The slab's 4 methods with dispersion span 0.00 eV.", "zero_point_term_to_add_eV": {"r²SCAN+rVV10": -0.03}}, {"quantity": "largest rise", "definition": "Each method's own largest rise from one state to a later one, between the reactants and the products, among the states that it calculated. In r²SCAN+rVV10 it's from the adsorbed complex to the products apart.", "eV": {"r²SCAN+rVV10": 3.16, "HSE06-D3(BJ)": 3.13, "rev-vdW-DF2": 2.83, "RPBE": 3.48, "ωB97M-V": 3.34}, "agreement": "The slab's 4 methods with dispersion span 0.51 eV, or 16% of r²SCAN+rVV10's value."}, {"quantity": "adsorption energy", "definition": "The energy of the adsorbed complex less that of the reactants apart. It's negative where the gas binds. The value includes a change in the gas, in which Ir155–O158 parted. Only places near the reacting sites were searched.", "eV": {"r²SCAN+rVV10": -1.21, "HSE06-D3(BJ)": -1.44, "rev-vdW-DF2": -0.97, "RPBE": 1.88, "ωB97M-V": -1.52}, "agreement": "The slab's 4 methods with dispersion agree on the sign, and span 0.55 eV, or 45% of r²SCAN+rVV10's value. RPBE, without dispersion, has the opposite sign to r²SCAN+rVV10."}, {"quantity": "reaction energy", "definition": "The energy of the products apart less that of the reactants apart. It's negative where the step releases energy. The surface after was relaxed from this path's end, and may not be in its lowest form.", "eV": {"r²SCAN+rVV10": 1.95, "HSE06-D3(BJ)": 1.69, "rev-vdW-DF2": 1.86, "RPBE": 3.04, "ωB97M-V": 1.81}, "agreement": "The slab's 4 methods with dispersion agree on the sign, and span 0.26 eV, or 13% of r²SCAN+rVV10's value. RPBE, without dispersion, has the same sign as r²SCAN+rVV10."}, {"quantity": "reaction energy to the lowest product found", "definition": "The same equation's energy, to the lowest product of a separate search over sites and conformers, which a learned potential proposed and DFT relaxed. No path to that product was calculated. This case's series take this value. Its route or site, before it relaxed: with the Ir set on three O of the face's, in a search over the places beside its anchor. In it O120 is bonded to Al106, Al99 and Ir155; Ir155 is bonded to O190, O186, O120, O172, O113 and O127.", "eV": {"r²SCAN+rVV10": 0.45, "HSE06-D3(BJ)": 0.04, "rev-vdW-DF2": 0.48, "RPBE": 1.78, "ωB97M-V": 0.19}, "agreement": "The slab's 4 methods with dispersion agree on the sign, and span 0.44 eV, or 98% of r²SCAN+rVV10's value. RPBE, without dispersion, has the same sign as r²SCAN+rVV10."}, {"quantity": "reaction energy before anything leaves", "definition": "The energy of the path's end less that of the reactants apart.", "eV": {"r²SCAN+rVV10": 0.32, "HSE06-D3(BJ)": 0.19, "rev-vdW-DF2": 0.48, "RPBE": 3.41, "ωB97M-V": 0.1}, "agreement": "The slab's 4 methods with dispersion agree on the sign, and span 0.38 eV, or 119% of r²SCAN+rVV10's value. RPBE, without dispersion, has the same sign as r²SCAN+rVV10."}, {"quantity": "desorption energy of what leaves", "definition": "The energy of the products apart less that of the path's end. It includes the surface's relaxation afterwards, and no barrier to it was searched for.", "eV": {"r²SCAN+rVV10": 1.63, "HSE06-D3(BJ)": 1.5, "rev-vdW-DF2": 1.38, "RPBE": -0.37, "ωB97M-V": 1.71}, "agreement": "The slab's 4 methods with dispersion agree on the sign, and span 0.33 eV, or 20% of r²SCAN+rVV10's value. RPBE, without dispersion, has the opposite sign to r²SCAN+rVV10."}], "notes": ["No rate is given, since the barrier or the vibrations that were calculated don't support one."], "states": {"about": "All of these are r²SCAN+rVV10's, unless a key names another method. An atom's number is its place in the cell, and a bonded neighbour is any atom within about 1.3 times the sum of the covalent radii, which at a saddle can be a mere contact. Energies count from the surface before the step, with any arriving gas far away. An imaginary wavenumber is from DFT's curvature along a direction that the optimiser's model gave, so its size is a lower limit. Stiff vibrations are the harmonic ones above 1300 cm⁻¹, of the atoms around the reacting bonds alone. A slab's gap and edges are those of the whole thin slab at its k-points, surface states and underside included, so they aren't the material's own. Where a molecule has no bound empty level, its LUMO is a state of its box. The dipole is the whole cell's, and is positive where its positive end is on top.", "in_order": [{"state": "the surface before the step", "is": "a minimum", "lengths_Å": {"O113–H134": 0.96}, "stiff_vibrations_per_cm": [3612, 3838], "bonded_neighbours_Å": {"O113": "H134 0.96, Al109 1.83, Al99 1.94", "O128": "H151 0.97, Al109 1.82, Al100 1.93", "H134": "O113 0.96"}, "bader_charges_e": {"O113": -1.44, "O128": -1.5, "H134": 0.57}, "gap_eV": {"r²SCAN+rVV10": 5.0, "HSE06-D3(BJ)": 5.69}, "band_edges_from_the_vacuum_eV": {"r²SCAN+rVV10": {"highest_filled": -5.57, "lowest_empty": -0.57}, "HSE06-D3(BJ)": {"highest_filled": -6.32, "lowest_empty": -0.63}}, "dipole_e_Å": 0.84}, {"state": "the arriving gas", "is": "a molecule of IrC₁₅H₂₁O₆", "lengths_Å": {"Ir155–O158": 2.01, "Ir155–O162": 2.0}, "stiff_vibrations_per_cm": [1439, 1528], "bonded_neighbours_Å": {"Ir155": "O172 2.00, O186 2.00, O190 2.00, O162 2.00, O176 2.01, O158 2.01", "O158": "C157 1.28, Ir155 2.01", "O162": "C160 1.28, Ir155 2.00"}, "bader_charges_e": {"Ir155": 1.67, "O158": -1.14, "O162": -1.14}, "homo_lumo_gap_eV": {"r²SCAN+rVV10": 2.82, "HSE06-D3(BJ)": 3.86}}, {"state": "the adsorbed complex", "is": "a minimum off the path, the lowest that was found with the gas whole, which may lie at another site", "energy_eV": -1.21, "lengths_Å": {"Ir155–O158": 4.19, "Ir155–O162": 2.03, "Ir155–O128": 2.15, "O162–H135": 1.74}, "stiff_vibrations_per_cm": [1380, 1621, 3434, 3722], "bonded_neighbours_Å": {"O128": "H151 0.98, Al109 1.90, Al100 2.30, Ir155 2.15", "H135": "O114 0.97", "Ir155": "O172 1.99, O190 2.01, O176 2.01, O186 2.02, O162 2.03, O128 2.15", "O158": "C157 1.24", "O162": "C160 1.30, Ir155 2.03"}, "bader_charges_e": {"O128": -1.35, "H135": 0.62, "Ir155": 1.62, "O158": -1.22, "O162": -1.18, "sum over the atoms from the gas": -0.14}, "gap_eV": {"r²SCAN+rVV10": 2.38, "HSE06-D3(BJ)": 3.39}, "dipole_e_Å": 1.22}, {"state": "the path's start", "is": "a minimum", "energy_eV": -0.99, "lengths_Å": {"H134–O158": 2.11, "Ir155–O128": 2.18, "O113–H134": 0.97, "Ir155–O158": 4.53, "Ir155–O162": 2.02}, "stiff_vibrations_per_cm": [1422, 1606, 3444, 3627], "bonded_neighbours_Å": {"O113": "H134 0.97, Al109 1.82, Al99 1.98", "O128": "H151 0.98, Al109 1.92, Al100 2.27, Ir155 2.18", "H134": "O113 0.97", "Ir155": "O172 1.98, O176 2.01, O190 2.01, O162 2.02, O186 2.02, O128 2.18", "O158": "C157 1.24", "O162": "C160 1.29, Ir155 2.02"}, "bader_charges_e": {"O113": -1.48, "O128": -1.36, "H134": 0.63, "Ir155": 1.62, "O158": -1.23, "O162": -1.14, "sum over the atoms from the gas": -0.13}, "gap_eV": {"r²SCAN+rVV10": 2.34, "HSE06-D3(BJ)": 3.18}, "dipole_e_Å": 1.0}, {"state": "the saddle", "is": "a saddle", "energy_eV": 0.34, "lengths_Å": {"H134–O158": 1.0, "Ir155–O128": 2.11, "O113–H134": 1.98, "Ir155–O158": 4.09, "Ir155–O162": 2.0}, "angles_deg": {"O113–H134–O158": 137, "Ir155–O158–H134": 31, "O158–Ir155–O128": 90, "O162–Ir155–O128": 89}, "imaginary_wavenumber_per_cm": 44, "stiff_vibrations_per_cm": [1390, 1410, 1559, 3098, 3379], "bonded_neighbours_Å": {"O113": "Al109 1.77, Al99 1.88", "O128": "H151 0.99, Al109 1.91, Ir155 2.11", "H134": "O158 1.00", "Ir155": "O162 2.00, O172 2.00, O190 2.00, O186 2.01, O176 2.01, O128 2.11", "O158": "H134 1.00, C157 1.31", "O162": "C160 1.26, Ir155 2.00"}, "bader_charges_e": {"O113": -1.61, "O128": -1.33, "H134": 0.68, "Ir155": 1.64, "O158": -1.22, "O162": -1.16}, "gap_eV": {"r²SCAN+rVV10": 2.2, "HSE06-D3(BJ)": 3.26}, "dipole_e_Å": 1.46, "other_bonds_since_the_reactants": "Al100–O128 parted"}, {"state": "the path's end", "is": "a minimum", "energy_eV": 0.32, "lengths_Å": {"H134–O158": 0.99, "Ir155–O128": 2.11, "O113–H134": 2.51, "Ir155–O158": 4.1, "Ir155–O162": 2.02}, "stiff_vibrations_per_cm": [1374, 1441, 1538, 3249, 3386], "bonded_neighbours_Å": {"O113": "Al109 1.76, Al99 1.85", "O128": "H151 0.99, Al109 1.91, Ir155 2.11", "H134": "O158 0.99", "Ir155": "O186 2.00, O172 2.00, O190 2.00, O176 2.01, O162 2.02, O128 2.11", "O158": "H134 0.99, C157 1.31", "O162": "C160 1.27, Ir155 2.02"}, "bader_charges_e": {"O113": -1.62, "O128": -1.32, "H134": 0.67, "Ir155": 1.64, "O158": -1.2, "O162": -1.16}, "gap_eV": {"r²SCAN+rVV10": 1.91, "HSE06-D3(BJ)": 2.97}, "dipole_e_Å": 1.5, "other_bonds_since_the_reactants": "Al100–O128 parted"}, {"state": "the surface after the step", "is": "a minimum", "lengths_Å": {"Ir155–O128": 2.12}, "stiff_vibrations_per_cm": [3464], "bonded_neighbours_Å": {"O113": "Al109 1.75, Al99 1.83", "O128": "H151 0.98, Al109 1.92, Al100 2.16, Ir155 2.12", "Ir155": "O186 1.99, O172 1.99, O190 2.01, O176 2.04, O128 2.12, O121 2.20"}, "bader_charges_e": {"O113": -1.6, "O128": -1.37, "Ir155": 1.57}, "gap_eV": {"r²SCAN+rVV10": 2.19, "HSE06-D3(BJ)": 3.23}, "band_edges_from_the_vacuum_eV": {"r²SCAN+rVV10": {"highest_filled": -4.02, "lowest_empty": -1.83}, "HSE06-D3(BJ)": {"highest_filled": -4.74, "lowest_empty": -1.5}}, "dipole_e_Å": 1.21, "other_bonds_since_the_reactants": "O121–Ir155 formed"}, {"state": "the leaving gas", "is": "a molecule of C₅H₈O₂", "lengths_Å": {"H134–O158": 1.04}, "stiff_vibrations_per_cm": [1331, 1548, 1637, 2491], "bonded_neighbours_Å": {"H134": "O158 1.04", "O158": "H134 1.04, C157 1.31", "O162": "C160 1.25"}, "bader_charges_e": {"H134": 0.65, "O158": -1.2, "O162": -1.2}, "homo_lumo_gap_eV": {"r²SCAN+rVV10": 4.02, "HSE06-D3(BJ)": 4.88}}]}, "structures": {"about": "Positions in Å of the reacting groups and the atoms that hold them, with the vacuum along +z. The slab is periodic in its plane, so two bonded atoms may be printed a cell apart. The minima and saddles are r²SCAN+rVV10's.", "the path's start": "Al99 2.67 0.51 11.41; Al100 1.74 5.25 11.35; Al109 3.58 3.12 11.75; O113 2.37 2.06 12.62; O128 3.32 4.66 12.87; H134 2.49 1.82 13.55; H151 4.07 5.27 12.67; Ir155 3.36 4.77 15.05; C156 -0.58 -0.19 15.71; C157 0.44 0.91 15.47; O158 1.55 0.62 15.01; C159 -0.01 2.23 15.76; C160 0.72 3.40 15.58; C161 0.07 4.71 15.90; O162 1.92 3.36 15.10; H163 -0.96 -0.16 16.74; H164 -1.43 -0.07 15.04; H165 -0.11 -1.16 15.53; H166 -1.01 2.34 16.16; H167 -0.94 4.55 16.29; H168 0.01 5.31 14.99; H169 0.64 5.26 16.64; C170 3.53 5.62 19.19; C171 3.19 5.79 17.74; O172 3.51 4.77 17.02; C173 2.58 6.96 17.29; C174 2.13 7.22 15.99; C175 1.37 8.48 15.70; O176 2.26 6.44 14.99; H177 3.28 6.51 19.77; H178 3.00 4.76 19.59; H179 4.60 5.41 19.29; H180 2.39 7.72 18.03; H181 1.73 8.90 14.76; H182 1.44 9.20 16.51; H183 0.31 8.21 15.55; C184 6.96 6.93 15.79; C185 6.03 5.78 15.57; O186 4.87 6.11 15.14; C187 6.46 4.47 15.81; C188 5.77 3.27 15.61; C189 6.50 1.97 15.76; O190 4.56 3.15 15.21; H191 7.93 6.60 16.17; H192 6.52 7.63 16.49; H193 7.09 7.45 14.83; H194 7.48 4.37 16.16; H195 5.78 1.17 15.92; H196 7.03 1.79 14.82; H197 7.23 2.02 16.57", "the saddle": "Al99 2.64 0.57 11.49; Al100 1.73 5.24 11.29; Al109 3.53 3.03 11.83; O113 2.30 2.03 12.61; O128 3.42 4.56 12.97; H134 1.68 1.75 14.47; H151 4.19 5.12 12.74; Ir155 3.51 4.40 15.08; C156 -1.02 0.41 15.61; C157 -0.05 1.51 15.36; O158 1.12 1.08 14.96; C159 -0.41 2.83 15.55; C160 0.49 3.91 15.41; C161 0.07 5.31 15.66; O162 1.67 3.62 15.06; H163 -1.84 0.72 16.25; H164 -1.42 0.10 14.63; H165 -0.51 -0.45 16.05; H166 -1.42 3.03 15.88; H167 -0.92 5.36 16.10; H168 0.05 5.82 14.69; H169 0.79 5.82 16.31; C170 3.60 5.03 19.28; C171 3.46 5.32 17.81; O172 3.55 4.27 17.07; C173 3.24 6.63 17.38; C174 3.06 7.09 16.07; C175 2.77 8.53 15.81; O176 3.10 6.36 15.01; H177 3.55 5.93 19.88; H178 2.80 4.35 19.59; H179 4.55 4.52 19.45; H180 3.18 7.38 18.15; H181 3.47 8.93 15.07; H182 2.80 9.13 16.72; H183 1.79 8.62 15.33; C184 7.70 4.69 15.77; C185 6.33 4.10 15.61; O186 5.42 4.96 15.27; C187 6.16 2.73 15.78; C188 5.00 1.97 15.59; C189 5.02 0.49 15.77; O190 3.87 2.43 15.22; H191 8.32 4.36 14.93; H192 8.17 4.34 16.69; H193 7.65 5.78 15.76; H194 7.05 2.18 16.05; H195 4.33 0.21 16.57; H196 4.64 0.03 14.84; H197 6.01 0.12 16.00", "the path's end": "Al99 2.64 0.57 11.48; Al100 1.73 5.23 11.29; Al109 3.53 3.03 11.82; O113 2.29 2.03 12.57; O128 3.39 4.53 12.99; H134 1.52 1.81 14.95; H151 4.18 5.10 12.79; Ir155 3.39 4.33 15.09; C156 -1.30 0.45 15.59; C157 -0.29 1.52 15.45; O158 0.92 1.06 15.19; C159 -0.60 2.86 15.59; C160 0.35 3.89 15.42; C161 -0.02 5.32 15.59; O162 1.53 3.55 15.11; H163 -2.21 0.81 16.08; H164 -1.56 0.11 14.58; H165 -0.89 -0.40 16.14; H166 -1.62 3.12 15.83; H167 -1.03 5.43 15.97; H168 0.04 5.80 14.61; H169 0.68 5.81 16.27; C170 3.42 4.95 19.29; C171 3.31 5.24 17.82; O172 3.40 4.20 17.08; C173 3.10 6.56 17.39; C174 2.95 7.02 16.08; C175 2.68 8.47 15.82; O176 3.00 6.30 15.02; H177 3.34 5.85 19.89; H178 2.63 4.24 19.58; H179 4.37 4.46 19.48; H180 3.04 7.30 18.17; H181 3.41 8.87 15.11; H182 2.68 9.06 16.73; H183 1.72 8.56 15.30; C184 7.58 4.60 15.76; C185 6.20 4.02 15.60; O186 5.30 4.89 15.28; C187 6.03 2.65 15.76; C188 4.86 1.89 15.57; C189 4.88 0.41 15.74; O190 3.73 2.36 15.22; H191 8.18 4.31 14.89; H192 8.07 4.21 16.65; H193 7.52 5.69 15.81; H194 6.92 2.09 16.01; H195 4.16 0.13 16.52; H196 4.53 -0.04 14.80; H197 5.87 0.04 16.01"}, "notes_on_the_results": {"doubts": ["In the saddle the molecule comes within 2.5 Å of its periodic image, so the values are those of a crowded layer.", "The path starts where Ir155–O158 parted already. No path up to there was converged, so a higher saddle may come first.", "This path's product lies 1.5 eV above the lowest that was found in r²SCAN+rVV10, so the rise to it is this path's alone, and the step's may be far lower.", "The relaxation of the arriving gas ran out of steps, with a largest force of 0.04 eV/Å."]}, "run_times": ["search for the step's paths with the learned potential PET-MAD and D3(BJ) (197 atoms): 12,365 s on 16 vCPUs (AMD EPYC).", "first guesses at the step's saddles with the learned potential PET-MAD and D3(BJ), 2 runs (197 atoms): 1,064 to 1,457 s each on 16 vCPUs (AMD EPYC).", "searches for saddles and their ends with a learned potential, and not DFT, 3 runs (197 atoms): 82 to 920 s each on one shared H100.", "turning groups about their bonds, with no energies: 3 s on 4 vCPUs (AMD EPYC).", "relaxations with a learned potential, and not DFT, 2 runs (182 to 197 atoms): 66 to 79 s each on one shared H100.", "checks of the proposed structures with the learned potential PET-MAD and D3(BJ), 2 runs (197 atoms): 145 to 878 s each on 8 vCPUs (AMD EPYC).", "r²SCAN+rVV10 relaxation in our DFT code, with the learned potential PET-MAD choosing the steps, 14 runs (154 to 197 atoms): 114 to 428 s each on 16 vCPUs (AMD EPYC, AMD EPYC 9755, AMD EPYC 9R45, Intel Xeon).", "r²SCAN+rVV10 single point in our DFT code, with a search for lower electronic states, 16 runs (154 to 197 atoms): 65 to 299 s each on 16 vCPUs (AMD EPYC, AMD EPYC 9755, Intel Xeon).", "r²SCAN+rVV10 relaxation of a molecule in our DFT code, with the learned potential PET-MAD choosing the steps, 2 runs (43 atoms): 656 to 686 s each on 16 vCPUs (AMD EPYC, AMD EPYC 9R45).", "r²SCAN+rVV10 single point of a molecule in our DFT code, with a search for lower electronic states (43 atoms): 65 s on 16 vCPUs (AMD EPYC).", "r²SCAN+rVV10 search for saddles and their ends in our DFT code, with the learned potential PET-MAD choosing the steps, 3 runs (197 atoms): 3,183 to 4,140 s each on 16 vCPUs (AMD EPYC 9755, Intel Xeon).", "search for the lowest product with the learned potential PET-MAD and D3(BJ) (197 atoms): 1,478 s on 16 vCPUs (AMD EPYC).", "relaxations with the learned potential PET-MAD and D3(BJ) (182 atoms): 606 s on 16 vCPUs (AMD EPYC).", "r²SCAN+rVV10 relaxation of a molecule in our DFT code, with the learned potential PET-MAD choosing the steps, 2 runs (15 atoms): 64 to 75 s each on 8 vCPUs (AMD EPYC 9755).", "r²SCAN+rVV10 single point of a molecule in our DFT code, with a search for lower electronic states, 2 runs (15 atoms): 70 to 72 s each on 8 vCPUs (AMD EPYC 9755).", "rev-vdW-DF2 single point in our DFT code, with a search for lower electronic states, 2 runs (154 to 182 atoms): 39 to 88 s each on 16 vCPUs (AMD EPYC).", "RPBE single point in our DFT code, with a search for lower electronic states, 2 runs (154 to 182 atoms): 42 to 119 s each on 16 vCPUs (Intel Xeon).", "HSE06-D3(BJ) single point in our DFT code, with a search for lower electronic states (182 atoms): 19 s on one H100.", "ωB97M-V single point in our DFT code, with a search for lower electronic states (182 atoms): 44 s on one H100.", "rev-vdW-DF2 single point of a molecule in our DFT code, with a search for lower electronic states (43 atoms): 114 s on 16 vCPUs (Intel Xeon).", "RPBE single point of a molecule in our DFT code, with a search for lower electronic states (43 atoms): 22 s on 16 vCPUs (AMD EPYC).", "HSE06-D3(BJ) single point of a molecule in our DFT code, with a search for lower electronic states (43 atoms): 166 s on 16 vCPUs (AMD EPYC).", "a run of our DFT code that needed more memory (43 atoms): 166 s on 16 vCPUs (AMD EPYC).", "ωB97M-V single point of a molecule in our DFT code, with a search for lower electronic states (43 atoms): 230 s on 32 vCPUs (Intel Xeon).", "rev-vdW-DF2 single point of a molecule in our DFT code, with a search for lower electronic states (15 atoms): 33 s on 8 vCPUs (Intel Xeon).", "RPBE single point of a molecule in our DFT code, with a search for lower electronic states (15 atoms): 14 s on 8 vCPUs (Intel Xeon).", "HSE06-D3(BJ) single point of a molecule in our DFT code, with a search for lower electronic states (15 atoms): 49 s on 8 vCPUs (Intel Xeon).", "ωB97M-V single point of a molecule in our DFT code, with a search for lower electronic states (15 atoms): 218 s on 8 vCPUs (Intel Xeon).", "HSE06-D3(BJ) single point in our DFT code, with a search for lower electronic states (154 atoms): 185 s on 16 vCPUs (AMD EPYC).", "ωB97M-V single point in our DFT code, with a search for lower electronic states (154 atoms): 400 s on 16 vCPUs (AMD EPYC).", "rev-vdW-DF2 single points on 5 structures in our DFT code, with a search for lower electronic states (197 atoms): 530 s on 16 vCPUs (AMD EPYC 9755).", "RPBE single points on 5 structures in our DFT code, with a search for lower electronic states (197 atoms): 373 s on 16 vCPUs (AMD EPYC 9755).", "HSE06-D3(BJ) single points on 5 structures in our DFT code, with a search for lower electronic states (197 atoms): 76 s on one H100.", "ωB97M-V single points on 5 structures in our DFT code, with a search for lower electronic states (197 atoms): 191 s on one H100.", "r²SCAN+rVV10 force constants by finite differences in our DFT code, 7 runs (43 to 197 atoms): 981 to 2,763 s each on 16 vCPUs (AMD EPYC, AMD EPYC 9755, Intel Xeon).", "r²SCAN+rVV10 force constants by finite differences in our DFT code (15 atoms): 193 s on 8 vCPUs (Intel Xeon).", "search for paths from the adsorbed complex with the learned potential PET-MAD and D3(BJ) (197 atoms): 5,948 s on 8 vCPUs (AMD EPYC 9755)."]}